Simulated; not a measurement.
{"title": "Selective deposition: binding and first reactions of Mo(MeCp)(CO)₂(NO) [dicarbonyl(methylcyclopentadienyl)(nitrosyl)molybdenum] on amorphous Al₂O₃ with 7.2 OH per nm²", "notation": "A star marks what is bound to the surface. MeCp is methylcyclopentadienyl, CO is carbonyl and NO is nitrosyl.", "series": [{"series": "Selective deposition: Mo(MeCp)(CO)₂(NO) [dicarbonyl(methylcyclopentadienyl)(nitrosyl)molybdenum] on each surface", "what_changes": "the surface"}, {"series": "Selective deposition: each precursor on amorphous Al₂O₃ with 7.2 OH per nm²", "what_changes": "the precursor"}], "method": {"slab": "The slab was cut from a glass that the learned potential PET-MAD-S 1.6 quenched from the melt, and that r²SCAN+rVV10 relaxed to zero stress. Its lower part is held, and carries three split water molecules. That potential placed the water, and annealed the slab, and r²SCAN+rVV10 then chose among several forms. For this record DFT relaxed all but the 52 held atoms of the slab's 111 (Al₃₆H₁₄O₆₁), in a periodic cell of 10.36 by 10.70 Å at 90° (1.11 nm²) that is 32.5 Å high.", "dft": "Plane-wave PAW DFT, with a cutoff of 540 eV (around which the plane waves fade out), the Γ point alone, Gaussian smearing of 0.01 eV and a dipole correction. Each gas is one molecule in a box, at the same cutoff. Structures were converged on r²SCAN+rVV10's own forces, to 0.03 eV/Å unless a doubt says otherwise, by our optimiser, in which a learned potential only chooses the next point. Each energy is then a single point with a search for lower electronic states, magnetic ones included. The values in HSE06-D3(BJ), optB88-vdW, rev-vdW-DF2 and ωB97M-V are such single points on r²SCAN+rVV10's structures, and not those methods' own minima or saddles.", "search_for_poses": "Poses of the whole molecule were proposed by the learned potential PET-MAD-S 1.6.0 and another learned potential, from 240 starts and by brief heating. DFT relaxed 7 of the lowest. The bound state is the lowest that stayed whole, of those and of the reactions' own starts, and a lower one may exist.", "search_for_reactions": "The sorts of reaction were chosen by rule, from the molecule's groups and the face's sites. Each was searched with the potential PET-MAD (PET-MAD-S 1.6, learned from r²SCAN without spin), with D3(BJ) added, from many docked starts at a few sites of each kind and from the lowest poses, by climbing from half-made bonds and by driving them. A second search with a learned potential proposed further paths. DFT followed the likeliest paths of the likeliest sorts, going by their tops and by how firmly their products are held. A product is its own path's, and a lower one may lie at another site. A saddle has a negative curvature in DFT, and was followed down on both sides. No barrier was searched for between the gas, the bound state and a path's own start. A lower path, or another reaction altogether, may exist.", "warnings": "The optimiser's points go through the program's interface for dynamics, which can warn of a trajectory's energy whenever the search jumps to an unrelated structure. A real change of electronic state at a given structure shows against its single point, and is then listed as a doubt.", "states": "All of these are r²SCAN+rVV10's, unless a key names another method. An atom's number is its place in the cell, and a bonded neighbour is any atom within about 1.3 times the sum of the covalent radii, which at a saddle can be a mere contact. Energies count from the surface before the step, with any arriving gas far away. An imaginary wavenumber is from DFT's curvature along a direction that the optimiser's model gave, so its size is a lower limit. A slab's gap and edges are those of the whole thin slab at its k-points, surface states and underside included, so they aren't the material's own. Where a molecule has no bound empty level, its LUMO is a state of its box. The dipole is the whole cell's, and is positive where its positive end is on top. Lists of vibrations hold the other atoms still, and so can give a smaller imaginary one. Positions are those of the molecule and the atoms that hold it, with the vacuum along +z."}, "known_errors": ["This method's transition states missed our check against measurements: r²SCAN+rVV10 put 18 of 19, mostly of small molecules on silicon and metals, lower against the gas than experiments do, and was off by 0.38 eV on average (76% of their mean size, or 3.7 decades in a rate at 250 °C), and rev-vdW-DF2 by 0.30 eV (59%). A second check judged r²SCAN+rVV10's mean errors by pass marks that we fixed beforehand. Its measurements are mostly of small molecules, and its desorptions mostly of weakly bound ones, near 200 K. The 55 free-energy barriers to desorption from metals were 22% off, mostly too high, which passes, but is no better than guessing one value for all (rev-vdW-DF2 was 30% off, mostly too low, and misses). Without Au and Ag r²SCAN+rVV10's error is 32%, which would miss. The 31 on bare oxides and graphite were 18% off, which passes (rev-vdW-DF2 was 29% off, and misses). The 20 prefactors of desorption were 1.5 decades off, mostly too high, which only just passes, but is no better than guessing one value for all. The 16 free-energy barriers to a first reaction on metals were 26% off, mostly too low, which misses (rev-vdW-DF2 was 26% off, mostly too low, and misses). The 14 free-energy barriers to a layer's decomposition on metals were 51% off, mostly too high, which misses, and is no better than guessing one value for all (rev-vdW-DF2 was 50% off, and misses). The worst was four times too high, in a perfect layer that left its fragments no free site, and 3 more layers gave no value. The 10 chances that a precursor reacts at a collision were 4.2 decades off, too high in 8, which misses, and is no better than guessing one value for all (rev-vdW-DF2 was 4.0 decades off, too high in 8, and misses). About half of those references are our estimates from the dose that saturates a face, whereas the calculation is for its best site. The 12 chances that H₂ or CH₄ reacts at a collision with a metal were 1.6 decades off, too high in 12, which passes (rev-vdW-DF2 was 1.0 decades off, too high in 10, and passes). The 43 full layers' densities were 27% off, which misses. On metals the outcome was right for 42 of 43 molecules that react on heating, and 18 of 27 that leave whole, which misses. Another 5 of its slowest cases hadn't ended. No rate was checked for a precursor of Mo, Ru or Hf, on a native oxide, or for any precursor on a layer.", "In r²SCAN+rVV10, 39 bound states moved by 0.02 eV on average (1% of the binding), and by 0.2 eV at most. The tops of 34 fastest reactions moved by 0.11 eV (11% of the barrier): four were lower by 0.1 to 0.5 eV, and three were higher, the worst by 0.8 and 1.2 eV. Once a slower reaction's top fell by 0.5 eV, which made it the fastest. Both searches share their potentials and their rules for sites, so they can miss the same path.", "Outside the rates, energies are electronic ones, extrapolated to no smearing, with no zero-point, thermal or entropy terms and no spin–orbit coupling. They hold for this slab and coverage, and the slab's size wasn't varied for this case.", "The face is one ideal slab, without steps, defects or impurities other than any that its description names, and it carries one such molecule in each cell.", "These are calculated steps on ideal slabs, and no forecast of whether or where a film grows, even where the methods agree. A rule that we built on such steps called 22 of 50 published cases of selective deposition rightly (44%), where always saying “no selectivity” gets 25.", "The Al₂O₃ slab isn't in its lowest form. The values here count from the slab as it was prepared, unless they say otherwise."], "doubts": ["This is one patch of 1.1 nm² of one glass, whose sites differ from each other and from other patches'."], "binding": {"value": {"quantity": "adsorption energy, which is negative where it binds. With its sign turned it's the barrier to desorption, if none lies in the way of adsorption", "eV": {"r²SCAN+rVV10": -1.1, "HSE06-D3(BJ)": -1.19, "optB88-vdW": -1.22, "rev-vdW-DF2": -0.94, "ωB97M-V": -1.27}, "agreement": "The slab's 5 methods with dispersion agree on the sign, and span 0.33 eV, or 30% of r²SCAN+rVV10's value."}, "relaxed_poses_above_the_lowest_in_r²SCAN+rVV10_eV": "0.00, 0.04, 0.12, 0.13, 0.13, 0.20, 0.97. These are the relaxations' own energies, before any search for a lower magnetic state.", "held_by": "1 bond between its O and the face's Al", "shortest_distances_Å": {"its O to the face's Al": 2.09}, "states": {"the surface alone": {"bonded_neighbours_Å": {"Al89": "O90 1.82, O81 1.85, O71 1.85, O56 1.88, O78 1.93"}, "bader_charges_e": {"Al89": 2.59}, "gap_eV": {"r²SCAN+rVV10": 4.59, "HSE06-D3(BJ)": 5.68}, "band_edges_from_the_vacuum_eV": {"r²SCAN+rVV10": {"highest_filled": -6.72, "lowest_empty": -2.14}, "HSE06-D3(BJ)": {"highest_filled": -7.6, "lowest_empty": -1.92}}, "dipole_e_Å": -0.24}, "the free molecule": {"bonded_neighbours_Å": {"Mo112": "N130 1.81, C128 1.98, C126 1.98, C117 2.35, C118 2.36, C116 2.37, C113 2.38, C114 2.40", "N130": "O131 1.17, Mo112 1.81", "O131": "N130 1.17"}, "bader_charges_e": {"Mo112": 1.51, "N130": -0.05, "O131": -0.44}, "homo_lumo_gap_eV": {"r²SCAN+rVV10": 2.92, "HSE06-D3(BJ)": 3.74}}, "the bound molecule": {"bonded_neighbours_Å": {"Al89": "O90 1.82, O71 1.86, O81 1.88, O78 1.95, O56 2.05, O131 2.09", "Mo112": "N130 1.80, C126 1.99, C128 2.00, C117 2.34, C118 2.35, C116 2.37, C113 2.37, C114 2.41", "N130": "O131 1.20, Mo112 1.80", "O131": "N130 1.20, Al89 2.09"}, "bader_charges_e": {"Al89": 2.6, "Mo112": 1.55, "N130": -0.13, "O131": -0.61, "sum over the atoms from the gas": 0.0}, "gap_eV": {"r²SCAN+rVV10": 2.85, "HSE06-D3(BJ)": 3.69}, "dipole_e_Å": 0.07}}, "vibrations": {"method": "r²SCAN+rVV10, harmonic, with imaginary wavenumbers written as negative", "moving_atoms": "C8H7MoNO4", "zero_point_energy_less_the_reactants_eV": 0.03, "wavenumbers_per_cm": [3236, 3225, 3217, 3190, 3112, 3077, 3013, 2075, 2018, 1644, 1507, 1490, 1475, 1416, 1411, 1401, 1369, 1262, 1241, 1079, 1073, 1047, 1039, 988, 942, 927, 885, 857, 836, 824, 710, 646, 639, 637, 624, 616, 597, 568, 489, 462, 450, 445, 441, 438, 402, 378, 351, 337, 322, 223, 190, 173, 135, 103, 91, 85, 67, 61, 53, 46, 35, 25, 22]}, "positions_Å": "O56 8.60 5.93 13.54; O71 8.92 6.78 15.95; O78 6.48 7.14 14.85; O81 6.04 4.69 14.90; Al89 7.62 5.62 15.31; O90 8.66 4.13 15.39; Mo112 5.58 3.48 18.91; C113 4.17 2.15 17.54; C114 4.42 1.37 18.70; C115 5.02 0.01 18.74; C116 3.89 2.10 19.81; C117 3.29 3.30 19.31; C118 3.46 3.33 17.91; H119 4.47 1.90 16.53; H120 5.83 -0.11 18.01; H121 4.25 -0.73 18.48; H122 5.42 -0.23 19.72; H123 3.89 1.77 20.84; H124 2.77 4.04 19.91; H125 3.13 4.08 17.21; C126 5.82 4.53 20.57; O127 5.91 5.16 21.53; C128 7.20 2.42 19.41; O129 8.07 1.74 19.73; N130 6.44 4.71 17.92; O131 6.95 5.59 17.28"}, "reactions": [{"sort": "loss of its CO to the gas", "equation": "Mo(MeCp)(CO)₂(NO) → Mo(MeCp)(CO)(NO)* + CO", "reacting_bonds": {"where_the_path's_search_began": "at an OH bonded to one Al", "bonds_to_form": ["Mo112–O106"], "bonds_to_break": ["Mo112–C126"]}, "outcome": "One saddle was found on the path.", "values": [{"quantity": "barrier, from the bound molecule to the highest saddle", "eV": {"r²SCAN+rVV10": 1.2, "HSE06-D3(BJ)": 1.31, "optB88-vdW": 1.26, "rev-vdW-DF2": 1.28, "ωB97M-V": 1.08}, "agreement": "The slab's 5 methods with dispersion span 0.23 eV, or 19% of r²SCAN+rVV10's value."}, {"quantity": "energy of the highest saddle, from the reactants apart", "eV": {"r²SCAN+rVV10": 0.1, "HSE06-D3(BJ)": 0.13, "optB88-vdW": 0.03, "rev-vdW-DF2": 0.35, "ωB97M-V": -0.19}, "agreement": "The slab's 5 methods with dispersion disagree on the sign, and span 0.54 eV, or 540% of r²SCAN+rVV10's value."}, {"quantity": "reaction energy with all the products on the surface, from the reactants apart", "eV": {"r²SCAN+rVV10": -0.27, "HSE06-D3(BJ)": -0.39, "optB88-vdW": -0.34, "rev-vdW-DF2": -0.03, "ωB97M-V": -0.82}, "agreement": "The slab's 5 methods with dispersion agree on the sign, and span 0.79 eV, or 293% of r²SCAN+rVV10's value."}, {"quantity": "reaction energy with the by-product in the gas, from the reactants apart", "eV": {"r²SCAN+rVV10": -0.05, "HSE06-D3(BJ)": -0.17, "optB88-vdW": -0.09, "rev-vdW-DF2": 0.15, "ωB97M-V": -0.63}, "agreement": "The slab's 5 methods with dispersion disagree on the sign, and span 0.78 eV, about a value near zero."}, {"quantity": "desorption energy of the by-product, which includes the surface's relaxation afterwards, with no barrier searched for", "eV": {"r²SCAN+rVV10": 0.22, "HSE06-D3(BJ)": 0.21, "optB88-vdW": 0.25, "rev-vdW-DF2": 0.19, "ωB97M-V": 0.2}, "agreement": "The slab's 5 methods with dispersion agree on the sign, and span 0.06 eV, or 27% of r²SCAN+rVV10's value."}], "states": [{"state": "the path's start", "is": "a minimum", "energy_eV": -0.99, "lengths_Å": {"Mo112–O106": 3.82, "Mo112–C126": 1.97}, "bonded_neighbours_Å": {"O106": "H107 0.96, Al75 1.74", "Mo112": "N130 1.79, C126 1.97, C128 1.99, C116 2.36, C117 2.36, C118 2.37, C113 2.38, C114 2.40", "C126": "O127 1.15, Mo112 1.97"}, "bader_charges_e": {"O106": -1.42, "Mo112": 1.58, "C126": 0.87, "sum over the atoms from the gas": -0.02}, "gap_eV": {"r²SCAN+rVV10": 2.75, "HSE06-D3(BJ)": 3.61}, "dipole_e_Å": 0.45, "other_bonds_since_the_reactants": "Al89–O131 formed"}, {"state": "the saddle", "is": "a saddle", "energy_eV": 0.1, "lengths_Å": {"Mo112–O106": 2.17, "Mo112–C126": 2.54}, "angles_deg": {"C126–Mo112–O106": 158}, "imaginary_wavenumber_per_cm": 228, "bonded_neighbours_Å": {"O106": "H107 0.96, Al75 1.79, Mo112 2.17", "Mo112": "N130 1.78, C128 1.95, C118 2.35, C117 2.36, C113 2.46, C116 2.46, C126 2.54, C114 2.58, O106 2.17", "C126": "O127 1.14, Mo112 2.54"}, "bader_charges_e": {"O106": -1.35, "Mo112": 1.71, "C126": 1.05}, "gap_eV": {"r²SCAN+rVV10": 2.21, "HSE06-D3(BJ)": 3.07}, "dipole_e_Å": 0.03, "other_bonds_since_the_reactants": "Al89–O131 formed"}, {"state": "the path's end", "is": "a minimum", "energy_eV": -0.27, "lengths_Å": {"Mo112–O106": 2.17, "Mo112–C126": 3.65}, "bonded_neighbours_Å": {"O106": "H107 0.96, Al75 1.80, Mo112 2.17", "Mo112": "N130 1.77, C128 1.96, C118 2.27, C117 2.29, C113 2.39, C116 2.39, C114 2.47, O106 2.17", "C126": "O127 1.13"}, "bader_charges_e": {"O106": -1.36, "Mo112": 1.65, "C126": 1.19}, "gap_eV": {"r²SCAN+rVV10": 2.46, "HSE06-D3(BJ)": 3.38}, "dipole_e_Å": 0.07, "other_bonds_since_the_reactants": "Al89–O131 formed"}, {"state": "the surface after the step", "is": "a minimum", "lengths_Å": {"Mo112–O106": 2.18}, "bonded_neighbours_Å": {"O106": "H107 0.96, Al75 1.80, Mo112 2.18", "Mo112": "N130 1.76, C128 1.96, C118 2.27, C117 2.29, C113 2.39, C116 2.40, C114 2.47, O106 2.18"}, "bader_charges_e": {"O106": -1.36, "Mo112": 1.64}, "gap_eV": {"r²SCAN+rVV10": 2.46, "HSE06-D3(BJ)": 3.38}, "band_edges_from_the_vacuum_eV": {"r²SCAN+rVV10": {"highest_filled": -4.51, "lowest_empty": -2.05}, "HSE06-D3(BJ)": {"highest_filled": -5.04, "lowest_empty": -1.66}}, "dipole_e_Å": 0.11, "other_bonds_since_the_reactants": "Al89–O131 formed"}, {"state": "the leaving gas", "is": "a molecule of CO", "bonded_neighbours_Å": {"C126": "O127 1.13"}, "bader_charges_e": {"C126": 1.21}, "homo_lumo_gap_eV": {"r²SCAN+rVV10": 7.82, "HSE06-D3(BJ)": 9.19}}], "vibrations_at_its_top": {"method": "r²SCAN+rVV10, harmonic, with imaginary wavenumbers written as negative", "moving_atoms": "C8H8MoNO4", "zero_point_energy_less_the_reactants_eV": 0.01, "wavenumbers_per_cm": [3812, 3245, 3232, 3209, 3207, 3116, 3083, 3016, 2042, 1966, 1519, 1505, 1485, 1474, 1417, 1408, 1396, 1371, 1253, 1246, 1084, 1054, 1036, 1034, 988, 983, 949, 891, 862, 845, 803, 799, 646, 632, 630, 622, 600, 582, 560, 514, 484, 469, 442, 398, 355, 354, 334, 317, 304, 287, 255, 223, 199, 178, 165, 137, 106, 93, 82, 76, 64, 56, 40, 32, 20, -235]}, "positions_Å": {"the saddle": "Al75 9.15 2.52 15.74; Al89 7.60 5.61 15.38; O106 10.17 2.77 17.20; H107 11.06 3.06 16.98; Mo112 9.48 4.02 18.83; C113 9.24 2.05 20.28; C114 10.56 1.89 19.79; C115 11.08 0.72 19.02; C116 11.29 3.03 20.17; C117 10.45 3.87 20.98; C118 9.18 3.25 21.04; H119 8.43 1.34 20.15; H120 10.33 0.32 18.33; H121 11.35 -0.08 19.71; H122 11.97 0.97 18.45; H123 12.33 3.22 19.95; H124 10.75 4.79 21.46; H125 8.32 3.63 21.56; C126 8.52 6.07 19.98; O127 8.19 7.10 19.60; C128 10.65 5.48 18.28; O129 11.36 6.35 18.03; N130 8.12 4.70 17.90; O131 7.24 5.32 17.29", "the surface after the step": "Al75 9.17 2.51 15.74; Al89 7.59 5.62 15.40; O106 10.18 2.72 17.21; H107 11.04 3.11 17.01; Mo112 9.24 3.87 18.80; C113 8.45 2.03 20.10; C114 9.85 1.83 20.07; C115 10.55 0.66 19.48; C116 10.46 2.96 20.66; C117 9.44 3.87 21.08; C118 8.19 3.29 20.73; H119 7.71 1.34 19.73; H120 10.06 0.30 18.58; H121 10.57 -0.17 20.20; H122 11.59 0.90 19.23; H123 11.52 3.11 20.78; H124 9.58 4.79 21.63; H125 7.21 3.71 20.92; C128 10.45 5.40 18.64; O129 11.12 6.35 18.64; N130 7.99 4.76 17.93; O131 7.15 5.42 17.30"}}, {"sort": "exchange of its MeCp with the face's O–H", "equation": "O–H* + Mo(MeCp)(CO)₂(NO) → O–Mo(CO)₂(NO)* + MeCpH", "reacting_bonds": {"where_the_path's_search_began": "at an OH bonded to one Al, with that group's own hydrogen", "bonds_to_form": ["H107–C116", "Mo112–O106"], "bonds_to_break": ["O106–H107"], "bonds_free_to_break_or_stay": ["Mo112–C113", "Mo112–C114", "Mo112–C116", "Mo112–C117", "Mo112–C118"]}, "outcome": "One saddle was found on the path. The product has a lower form, which a learned potential found and DFT relaxed, and the way to it wasn't calculated.", "doubts": ["Some of these results are doubtful; see the notes after them."], "values": [{"quantity": "barrier, from the bound molecule to the highest saddle", "eV": {"r²SCAN+rVV10": 1.28, "HSE06-D3(BJ)": 1.4, "optB88-vdW": 1.22, "rev-vdW-DF2": 1.24, "ωB97M-V": 1.88}, "agreement": "The slab's 5 methods with dispersion span 0.66 eV, or 52% of r²SCAN+rVV10's value."}, {"quantity": "energy of the highest saddle, from the reactants apart", "eV": {"r²SCAN+rVV10": 0.18, "HSE06-D3(BJ)": 0.21, "optB88-vdW": 0.0, "rev-vdW-DF2": 0.3, "ωB97M-V": 0.62}, "agreement": "The slab's 5 methods with dispersion span 0.62 eV, or 344% of r²SCAN+rVV10's value."}, {"quantity": "reaction energy with all the products on the surface, from the reactants apart", "eV": {"r²SCAN+rVV10": -0.07, "HSE06-D3(BJ)": -0.06, "optB88-vdW": -0.33, "rev-vdW-DF2": 0.05, "ωB97M-V": 0.23}, "agreement": "The slab's 5 methods with dispersion disagree on the sign, and span 0.56 eV, about a value near zero."}, {"quantity": "reaction energy with the by-product in the gas, from the reactants apart", "eV": {"r²SCAN+rVV10": 0.77, "HSE06-D3(BJ)": 0.73, "optB88-vdW": 0.52, "rev-vdW-DF2": 0.73, "ωB97M-V": 1.04}, "agreement": "The slab's 5 methods with dispersion agree on the sign, and span 0.52 eV, or 68% of r²SCAN+rVV10's value."}, {"quantity": "the same, with the product in its settled form", "eV": {"r²SCAN+rVV10": 0.52, "HSE06-D3(BJ)": 0.42, "optB88-vdW": 0.28, "rev-vdW-DF2": 0.52, "ωB97M-V": 0.68}, "agreement": "The slab's 5 methods with dispersion agree on the sign, and span 0.40 eV, or 77% of r²SCAN+rVV10's value."}, {"quantity": "desorption energy of the by-product, which includes the surface's relaxation afterwards, with no barrier searched for", "eV": {"r²SCAN+rVV10": 0.84, "HSE06-D3(BJ)": 0.8, "optB88-vdW": 0.85, "rev-vdW-DF2": 0.68, "ωB97M-V": 0.81}, "agreement": "The slab's 5 methods with dispersion agree on the sign, and span 0.17 eV, or 20% of r²SCAN+rVV10's value."}], "notes": ["Where two minima follow each other on the path, the saddle between them wasn't located. They can differ in conformation or in bonding."], "states": [{"state": "the saddle", "is": "a saddle", "energy_eV": 0.18, "lengths_Å": {"H107–C116": 1.27, "Mo112–O106": 2.03, "O106–H107": 1.38, "Mo112–C113": 2.57, "Mo112–C114": 3.07, "Mo112–C116": 3.3, "Mo112–C117": 3.1, "Mo112–C118": 2.61}, "angles_deg": {"O106–H107–C116": 159, "Mo112–C116–H107": 49, "H107–O106–Mo112": 100, "C113–Mo112–O106": 93, "C114–Mo112–O106": 68, "C116–Mo112–O106": 52, "C117–Mo112–O106": 69, "C118–Mo112–O106": 94}, "imaginary_wavenumber_per_cm": 749, "bonded_neighbours_Å": {"O106": "Al75 1.73, Mo112 2.03", "H107": "C116 1.27", "Mo112": "N130 1.82, C128 1.94, C126 1.94, C113 2.57, C118 2.61, O106 2.03", "C113": "H119 1.08, C114 1.38, C118 1.45, Mo112 2.57", "C114": "C113 1.38, C116 1.46, C115 1.48", "C116": "H123 1.09, H107 1.27, C117 1.45, C114 1.46", "C117": "H124 1.08, C118 1.38, C116 1.45", "C118": "H125 1.08, C117 1.38, C113 1.45, Mo112 2.61"}, "bader_charges_e": {"O106": -1.41, "H107": 0.36, "Mo112": 1.7, "C113": -0.17, "C114": -0.03, "C116": -0.17, "C117": -0.06, "C118": -0.15}, "gap_eV": {"r²SCAN+rVV10": 2.94, "HSE06-D3(BJ)": 3.73}, "dipole_e_Å": -0.33}, {"state": "the path's end", "is": "a minimum", "energy_eV": -0.07, "lengths_Å": {"H107–C116": 1.1, "Mo112–O106": 1.92, "O106–H107": 2.35, "Mo112–C113": 2.68, "Mo112–C114": 3.1, "Mo112–C116": 3.58, "Mo112–C117": 3.41, "Mo112–C118": 2.91}, "bonded_neighbours_Å": {"O106": "Al75 1.72, Mo112 1.92", "H107": "C116 1.10", "Mo112": "N130 1.84, O106 1.92, C126 1.93, C128 1.93, C113 2.68", "C113": "H119 1.08, C114 1.36, C118 1.47, Mo112 2.68", "C114": "C113 1.36, C115 1.48, C116 1.50", "C116": "H107 1.10, H123 1.10, C117 1.49, C114 1.50", "C117": "H124 1.08, C118 1.35, C116 1.49", "C118": "H125 1.08, C117 1.35, C113 1.47"}, "bader_charges_e": {"O106": -1.42, "H107": 0.08, "Mo112": 1.74, "C113": -0.13, "C114": -0.03, "C116": 0.01, "C117": -0.05, "C118": -0.09}, "gap_eV": {"r²SCAN+rVV10": 2.78, "HSE06-D3(BJ)": 3.55}, "dipole_e_Å": -0.27}, {"state": "the surface after the step", "is": "a minimum", "lengths_Å": {"Mo112–O106": 1.87}, "bonded_neighbours_Å": {"O106": "Al75 1.74, Mo112 1.87", "Mo112": "N130 1.83, O106 1.87, C126 1.93, C128 1.95"}, "bader_charges_e": {"O106": -1.38, "Mo112": 1.72}, "gap_eV": {"r²SCAN+rVV10": 2.85, "HSE06-D3(BJ)": 3.61}, "band_edges_from_the_vacuum_eV": {"r²SCAN+rVV10": {"highest_filled": -6.08, "lowest_empty": -3.24}, "HSE06-D3(BJ)": {"highest_filled": -6.54, "lowest_empty": -2.93}}, "dipole_e_Å": -0.45}, {"state": "the settled product", "bonded_neighbours_Å": {"O106": "Al75 1.72, Mo112 1.94", "Mo112": "N130 1.82, O106 1.94, O69 2.41, C128 1.94, C126 1.97"}, "bader_charges_e": {"O106": -1.44, "Mo112": 1.77}, "gap_eV": {"r²SCAN+rVV10": 2.7, "HSE06-D3(BJ)": 3.51}, "dipole_e_Å": -0.65}], "notes_on_the_results": {"doubts": ["Its rate has the by-product leave before the product takes its settled form, which has more bonds to the face. If the two go together, the reaction may last more readily than its rate says, by up to 1.1 decades in r²SCAN+rVV10 at 250 °C.", "Intermediate 1 lies 0.48 eV above the path's start. No path up to it was converged, so a higher saddle may lie there.", "In the saddle the molecule comes within 2.8 Å of its periodic image, so the values are those of a crowded layer."]}}], "other_sorts_that_were_searched": [{"sort": "scission of its Mo–MeCp bond", "equation": "Mo(MeCp)(CO)₂(NO) → Mo(CO)₂(NO)* + MeCp*", "outcome": "The potential ranked it behind those above, so DFT didn't follow it."}], "rates": {"about": "Rates are by transition-state theory, from each named method's energies on r²SCAN+rVV10's structures, with a value for each temperature. The spread is the range of the methods' logarithms. rev-vdW-DF2 and optB88-vdW are close kin, so their agreement shows little. Gases are ideal, with their translation, rigid rotation, symmetry number and spin. Calculated vibrations are r²SCAN+rVV10's harmonic ones, of the whole molecule and of the surface's light atoms that it engages. A small imaginary one counts as real, and any under 50 cm⁻¹ is raised to that. Estimated vibrations come from a rule of ours, which turns a gas's rigid motions into soft vibrations and is fitted to calculated ones, so their prefactors are only typical ones. On 919 calculated states, most of them outside that fit, it misses the free energy's thermal part by 12% on average (about 13-fold in a rate at 280 °C), and by far more with bulky ligands, so it's shifted to match a like calculated state where there is one. Every site is taken to cover 0.2 nm², to match the calculated one, to ignore its neighbours and to trap each molecule that strikes it while it's empty. Desorption follows from that by detailed balance. “At once” marks a constant over kT/h, about 10¹³ s⁻¹, where this theory fails and no spread is given. A reaction's rate is how fast an unreacted site is converted for good, if that were its only reaction. A product can fall back until its by-product leaves, or until a further step uses it up, which is assumed to take a second. Only the time that a site spends unreacted is counted, so a rate can exceed that step's. The rate includes the wait for a molecule, so it can't exceed the collisions, and methods that all reach that limit may still differ on the barrier. Tunnelling, other conformers and a weakly bound molecule's free gliding are left out, so the spread isn't the whole error. These are single steps on an ideal face, and not rates of growth.", "celsius": [150, 250, 350, 450], "gas_pressure_Pa": 10, "log10_collisions_with_a_site_per_second": [4.2, 4.2, 4.1, 4.1], "the_whole_molecule": {"vibrations": "calculated", "entropy_of_adsorption_J_per_mol_K_at_250_C_and_1_bar": -201, "desorption": {"log10_prefactor_per_second_at_250_C": 18.5, "log10_rate_constant_per_second": {"r²SCAN+rVV10": [6.7, 8.9, 10.4, 11.5], "rev-vdW-DF2": [8.6, 10.5, 11.8, 12.6], "optB88-vdW": [5.2, 7.7, 9.4, 10.6], "HSE06-D3(BJ)": [5.6, 8.1, 9.7, 10.9], "ωB97M-V": [4.6, 7.3, 9.1, 10.3], "spread": [4.0, 3.2, 2.7, 2.3]}}, "log10_share_of_sites_taken_if_it_did_not_react": {"r²SCAN+rVV10": [-2.5, -4.8, -6.3, -7.4], "rev-vdW-DF2": [-4.4, -6.3, -7.6, -8.6], "optB88-vdW": [-1.0, -3.6, -5.3, -6.6], "HSE06-D3(BJ)": [-1.4, -3.9, -5.6, -6.8], "ωB97M-V": [-0.6, -3.2, -5.0, -6.3], "spread": [3.8, 3.1, 2.6, 2.3]}}, "reactions": [{"equation": "Mo(MeCp)(CO)₂(NO) → Mo(MeCp)(CO)(NO)* + CO", "vibrations": "calculated", "over_its_transition_state_from_the_bound_molecule": {"log10_prefactor_per_second_at_250_C": 11.9, "log10_rate_constant_per_second": {"r²SCAN+rVV10": [-2.2, 0.5, 2.3, 3.7], "rev-vdW-DF2": [-3.2, -0.3, 1.7, 3.1], "optB88-vdW": [-2.9, 0.0, 1.9, 3.3], "HSE06-D3(BJ)": [-3.6, -0.6, 1.4, 2.9], "ωB97M-V": [-0.8, 1.7, 3.3, 4.5], "spread": [2.8, 2.3, 1.9, 1.6]}}, "log10_reverse_rate_constant_per_second": {"r²SCAN+rVV10": [6.3, 7.2, 7.8, 8.2], "rev-vdW-DF2": [6.2, 7.1, 7.7, 8.1], "optB88-vdW": [6.3, 7.2, 7.7, 8.2], "HSE06-D3(BJ)": [4.6, 5.8, 6.6, 7.2], "ωB97M-V": [3.2, 4.6, 5.6, 6.3], "spread": [3.1, 2.6, 2.2, 1.9]}, "desorption_of_its_by_product": {"log10_prefactor_per_second_at_250_C": 13.8, "log10_rate_constant_per_second": {"r²SCAN+rVV10": [12.3, 12.6, 12.8, 12.9], "rev-vdW-DF2": [12.6, 12.9, 13.0, 13.1], "optB88-vdW": [11.9, 12.3, 12.5, 12.7], "HSE06-D3(BJ)": [12.3, 12.6, 12.8, 12.9], "ωB97M-V": [12.5, 12.8, 12.9, 13.0], "spread": [0.7, 0.6, 0.5, 0.4]}}, "log10_chance_that_a_colliding_molecule_reacts_before_it_leaves": {"r²SCAN+rVV10": [-8.9, -8.4, -8.1, -7.9], "rev-vdW-DF2": [-11.8, -10.8, -10.1, -9.6], "optB88-vdW": [-8.0, -7.8, -7.6, -7.4], "HSE06-D3(BJ)": [-9.1, -8.7, -8.3, -8.0], "ωB97M-V": [-5.4, -5.6, -5.8, -5.8], "spread": [6.4, 5.2, 4.3]}, "log10_rate_per_site_per_second_if_it_were_the_only_reaction": {"r²SCAN+rVV10": [-4.7, -4.3, -4.0], "rev-vdW-DF2": [-7.6, -6.6, -6.0, -5.5], "optB88-vdW": [-3.9, -3.6, -3.3], "HSE06-D3(BJ)": [-5.0, -4.5, -4.2, -3.9], "ωB97M-V": [-1.3, -1.5, -1.7, -1.8]}}, {"equation": "O–H* + Mo(MeCp)(CO)₂(NO) → O–Mo(CO)₂(NO)* + MeCpH", "vibrations": "calculated and estimated", "over_its_transition_state_from_the_bound_molecule": {"log10_prefactor_per_second_at_250_C": 12.3, "log10_rate_constant_per_second": {"r²SCAN+rVV10": [-1.6, 1.1, 2.9, 4.2], "rev-vdW-DF2": [-1.1, 1.5, 3.2, 4.5], "optB88-vdW": [-0.9, 1.7, 4.6], "HSE06-D3(BJ)": [-3.0, 0.0, 1.9], "ωB97M-V": [-8.8, -4.7, -2.0, 0.0]}}, "log10_reverse_rate_constant_per_second": {"r²SCAN+rVV10": [10.2, 10.8, 11.1, 11.4], "rev-vdW-DF2": [10.2, 10.7, 11.1, 11.4], "optB88-vdW": [9.3, 10.0, 10.5, 10.9], "HSE06-D3(BJ)": [10.0, 10.5, 11.0, 11.3], "ωB97M-V": [8.6, 9.5, 10.1, 10.5], "spread": [1.6, 1.3, 1.0, 0.9]}, "desorption_of_its_by_product": {"log10_prefactor_per_second_at_250_C": 17.7, "log10_rate_constant_per_second": {"r²SCAN+rVV10": [7.8, 9.7, 11.0, 11.9], "rev-vdW-DF2": [9.7, 11.2, 12.3, 13.0], "optB88-vdW": [7.6, 9.6, 10.9, 11.8], "HSE06-D3(BJ)": [8.3, 10.1, 11.3, 12.2], "ωB97M-V": [8.1, 10.0, 11.2, 12.1], "spread": [2.1, 1.6, 1.4, 1.2]}}, "log10_chance_that_a_colliding_molecule_reacts_before_it_leaves": {"r²SCAN+rVV10": [-10.7, -8.9, -8.0, -7.5], "rev-vdW-DF2": [-10.3, -9.2, -8.6, -8.2], "optB88-vdW": [-7.7, -6.7, -6.2, -6.1], "HSE06-D3(BJ)": [-10.2, -8.7, -7.9, -7.6], "ωB97M-V": [-14.0, -12.2, -11.1, -10.4], "spread": [6.3, 5.5, 4.9, 4.3]}, "log10_rate_per_site_per_second_if_it_were_the_only_reaction": {"rev-vdW-DF2": [-6.1, -5.0, -4.5, -4.1], "optB88-vdW": [-3.6, -2.5, -2.1, -2.0], "HSE06-D3(BJ)": [-6.1, -4.5, -3.5], "ωB97M-V": [-10.0, -8.0, -7.0, -6.3]}}]}, "run_times": ["placing of the adsorbate's starts, by geometry alone: 4 s on 4 vCPUs (Intel Xeon).", "relaxations with a learned potential, and not DFT, 2 runs (131 atoms): 3 to 54 s each on one shared H100.", "anneals by molecular dynamics, and relaxations with a learned potential, and not DFT, 3 runs (117 to 131 atoms): 31 to 55 s each on one shared H100.", "search for poses with the learned potential PET-MAD-S 1.6.0 and D3 (131 atoms): 1,926 s on 16 vCPUs (AMD EPYC).", "r²SCAN+rVV10 relaxation, with the learned potential PET-MAD choosing the steps, 15 runs (111 to 131 atoms): 35 to 272 s each on 16 vCPUs (AMD EPYC, Intel Xeon).", "r²SCAN+rVV10 single point, with a search for lower electronic states, 16 runs (111 to 131 atoms): 37 to 341 s each on 16 vCPUs (AMD EPYC, Intel Xeon).", "r²SCAN+rVV10 relaxation of a molecule in the DFT code, with the learned potential PET-MAD choosing the steps (20 atoms): 102 s on 16 vCPUs (Intel Xeon).", "r²SCAN+rVV10 single point of a molecule in the DFT code, with a search for lower electronic states (20 atoms): 65 s on 16 vCPUs (AMD EPYC).", "search for the step's paths with the learned potential PET-MAD and D3(BJ), 3 runs (131 atoms): 4,512 to 9,077 s each on 32 vCPUs (AMD EPYC).", "first guesses at the step's saddles with the learned potential PET-MAD and D3(BJ), 3 runs (131 atoms): 489 to 657 s each on 16 vCPUs (AMD EPYC).", "searches for saddles and their ends with a learned potential, and not DFT, 9 runs (131 atoms): 39 to 607 s each on one shared H100.", "turning groups about their bonds, with no energies, 3 runs: 2 s each on 4 vCPUs (AMD EPYC).", "checks of the proposed structures with the learned potential PET-MAD and D3(BJ), 3 runs (131 atoms): 230 to 2,189 s each on 8 vCPUs (AMD EPYC, Intel Xeon).", "r²SCAN+rVV10 search for saddles and their ends in the DFT code, with the learned potential PET-MAD choosing the steps, 2 runs (131 atoms): 748 to 1,758 s each on 32 vCPUs (AMD EPYC, Intel Xeon).", "r²SCAN+rVV10 relaxation of a molecule in the DFT code, with the learned potential PET-MAD choosing the steps, 2 runs (2 to 14 atoms): 28 to 78 s each on 8 vCPUs (Intel Xeon).", "r²SCAN+rVV10 single point of a molecule in the DFT code, with a search for lower electronic states, 2 runs (2 to 14 atoms): 16 to 109 s each on 8 vCPUs (AMD EPYC, Intel Xeon).", "rev-vdW-DF2 single point of a molecule in the DFT code, with a search for lower electronic states (20 atoms): 19 s on 16 vCPUs (AMD EPYC).", "optB88-vdW single point of a molecule in the DFT code, with a search for lower electronic states (20 atoms): 22 s on 16 vCPUs (AMD EPYC).", "HSE06-D3(BJ) single point of a molecule in the DFT code, with a search for lower electronic states (20 atoms): 12 s on one H100.", "ωB97M-V single point of a molecule in the DFT code, with a search for lower electronic states (20 atoms): 24 s on one H100.", "rev-vdW-DF2 single point of a molecule in the DFT code, with a search for lower electronic states, 2 runs (2 to 14 atoms): 16 to 86 s each on 8 vCPUs (AMD EPYC, Intel Xeon).", "optB88-vdW single point of a molecule in the DFT code, with a search for lower electronic states, 2 runs (2 to 14 atoms): 18 to 33 s each on 8 vCPUs (AMD EPYC, Intel Xeon).", "HSE06-D3(BJ) single point of a molecule in the DFT code, with a search for lower electronic states, 2 runs (2 to 14 atoms): 18 to 108 s each on 8 vCPUs (AMD EPYC, Intel Xeon).", "ωB97M-V single point of a molecule in the DFT code, with a search for lower electronic states, 2 runs (2 to 14 atoms): 35 to 111 s each on 8 vCPUs (AMD EPYC).", "rev-vdW-DF2 single point, with a search for lower electronic states, 3 runs (111 to 131 atoms): 29 to 117 s each on 16 vCPUs (AMD EPYC, Intel Xeon).", "optB88-vdW single point, with a search for lower electronic states, 3 runs (111 to 131 atoms): 45 to 59 s each on 16 vCPUs (AMD EPYC, Intel Xeon).", "HSE06-D3(BJ) single point, with a search for lower electronic states (111 atoms): 15 s on one H200.", "ωB97M-V single point, with a search for lower electronic states (111 atoms): 27 s on one H200.", "rev-vdW-DF2 single points on 4 structures in the DFT code, with a search for lower electronic states, 2 runs (131 atoms): 158 to 598 s each on 16 vCPUs (AMD EPYC, Intel Xeon).", "optB88-vdW single points on 4 structures in the DFT code, with a search for lower electronic states, 2 runs (131 atoms): 165 to 171 s each on 16 vCPUs (AMD EPYC).", "HSE06-D3(BJ) single points on 4 structures in the DFT code, with a search for lower electronic states, 2 runs (131 atoms): 766 to 2,227 s each on 16 vCPUs (AMD EPYC, Intel Xeon).", "ωB97M-V single points on 4 structures in the DFT code, with a search for lower electronic states, 2 runs (131 atoms): 4,273 to 9,009 s each on 16 vCPUs (Intel Xeon).", "r²SCAN+rVV10 search for saddles and their ends in the DFT code, with the learned potential PET-MAD choosing the steps, 2 runs (131 atoms): 1,064 to 9,529 s each on 16 vCPUs (Intel Xeon).", "HSE06-D3(BJ) single point, with a search for lower electronic states, 2 runs (117 to 131 atoms): 288 to 683 s each on 16 vCPUs (AMD EPYC, Intel Xeon).", "ωB97M-V single point, with a search for lower electronic states, 2 runs (117 to 131 atoms): 625 to 803 s each on 16 vCPUs (AMD EPYC).", "r²SCAN+rVV10 force constants by finite differences in the DFT code, 19 runs (20 to 131 atoms): 52 to 1,917 s each on 16 vCPUs (AMD EPYC, Intel Xeon).", "r²SCAN+rVV10 force constants by finite differences in the DFT code (2 atoms): 53 s on 8 vCPUs (Intel Xeon)."]}